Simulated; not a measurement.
{"formula": "NaSrAs", "space_group": "P-62m", "property": "second-order optical susceptibility", "method": {"name": "r²SCAN perturbation theory to third order, for the electrons at low frequency with the ions held, on the structure from r²SCAN+rVV10", "program": "The DFT code, with our own scripts for the figures over directions", "known_error": "In our tests on CdTe, ZnGeP₂, GaAs and ZnO, whose gaps in r²SCAN are under 1.5 eV, the largest entries were 1.2, 1.2, 1.35 and 3.2 times those measured with infrared light (ZnO's by Zu et al., arXiv:2304.14532), and a smaller entry was far rougher."}, "notes": ["The response has local fields but no excitons, and keeps r²SCAN's own gap, which is about 1.5 eV on its k-mesh, though a mesh can miss the band edges.", "d is half of χ⁽²⁾, in Voigt's notation with x along a and z along c. Symmetry, and Kleinman's at low frequency, gives the entries that aren't listed, and all change sign in the inverted crystal.", "A powder's d is Kurtz and Perry's root mean square over orientations, which ignores phase matching. The largest d is a size, without its sign.", "The remaining notes are on the crystal's structure and ground state.", "The gap in r²SCAN+rVV10 is typically 20 to 30% too narrow, by our tests."], "structure": {"cell": {"a": 7.79, "c": 4.57}, "sites": [["Na", "3f", 0.2416, 0, 0], ["Sr", "3g", 0.5842, 0, 0.5], ["As", "1b", 0, 0, 0.5], ["As", "2c", "1/3", "2/3", 0]], "relaxed_in": "r²SCAN+rVV10", "starting_structure": "a measured one from the Crystallography Open Database"}, "values": {"powder_d_pm_per_V": 12.8, "largest_d_with_pump_and_harmonic_polarised_alike_pm_per_V": 18.5, "light_polarised_for_that_d": "along a", "d_pm_per_V": {"d11": 18.5}, "refractive_indices_for_light_polarised": {"across c": 2.701, "along c": 2.693}, "miller_ratio_pm_per_V": 0.052}, "ground_state": {"method": "r²SCAN+rVV10", "program": "dft", "energy_above_hull_meV_per_atom": 0, "magnetic_order": "none"}, "notes_on_the_results": {"notes": ["Miller's ratio is the powder's d over the cube of the mean linear susceptibility. The run bounds its own numerical error at 0.01 pm/V in an entry of d."]}, "run_times": {"this_property": ["r²SCAN DFPT Raman tensors and χ⁽²⁾ with their ground state (9 atoms, 45 k-points, 588-point k-mesh for the density and further k-points of its own for the field's response): 3.5 min on 16 vCPUs (AMD EPYC)."]}}